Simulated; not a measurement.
{"material": "amorphous Si₃₉Se₅₀Te₁₁", "nominal_atomic_percent": {"Se": 50.0, "Si": 39.0, "Te": 11.0}, "how_its_cells_were_made": "A learned potential (a NEP) cooled 6 melts of about 100 atoms (starting temperature 1200 K) at 0.7 K/ps, under 0.3 GPa, and another, PET-MAD, annealed them. VASP, in r²SCAN+rVV10 without spin, then relaxed each glass's atoms and volume at 0 K. The melts were cooled under a load, which was chosen to bring six trial glasses near their measured densities. So fast a quench leaves more disorder than a real glass has, and the composition may really crystallise or unmix.", "cell": "Number 2 of 6. One cell's values scatter about the glass's.", "atoms_in_the_cell": {"Se": 50, "Si": 39, "Te": 11}, "structure": {"method": "A learned potential's quench, last relaxed in r²SCAN+rVV10 by our DFT code.", "cubic_cell_side_angstrom": 14.571, "positions_angstrom": {"Se": [[6.76, 14.04, 4.27], [6.31, 7.58, 4.1], [10.46, 5.06, 7.69], [1.78, 9.59, 8.71], [6.97, 1.31, 10.53], [3.25, 0.29, 5.58], [3.32, 2.37, 11.1], [6.24, 4.53, 9.04], [11.64, 10.2, 7.72], [2.07, 8.38, 12.92], [3.06, 4.46, 14.41], [12.24, 8.1, 13.9], [13.71, 7.0, 6.77], [2.54, 5.73, 10.64], [8.87, 1.77, 13.51], [5.81, 5.18, 12.56], [0.88, 11.61, 11.83], [9.66, 13.71, 10.72], [1.11, 1.18, 14.11], [0.44, 12.5, 6.42], [4.23, 13.03, 12.67], [9.82, 14.56, 2.19], [5.26, 8.17, 10.01], [13.27, 14.25, 9.38], [12.91, 4.15, 5.03], [12.91, 7.73, 10.3], [6.22, 1.74, 7.05], [1.06, 11.46, 0.33], [10.91, 2.51, 10.57], [0.57, 13.85, 3.04], [7.72, 4.55, 5.23], [2.6, 13.73, 9.15], [2.06, 9.23, 5.16], [8.1, 10.64, 9.31], [9.4, 7.6, 11.26], [0.94, 8.08, 1.9], [3.67, 12.18, 3.05], [14.23, 4.7, 13.16], [6.43, 13.82, 0.65], [5.11, 9.96, 6.95], [6.0, 13.16, 8.17], [10.34, 7.24, 4.93], [3.55, 1.28, 1.96], [7.83, 7.66, 7.57], [11.47, 10.77, 11.45], [10.54, 4.79, 13.13], [11.9, 5.97, 1.97], [4.21, 6.78, 6.88], [8.17, 10.73, 5.55], [2.83, 3.37, 7.44]], "Si": [[0.78, 10.22, 6.74], [0.28, 10.98, 9.74], [5.14, 3.76, 7.13], [2.15, 3.75, 9.54], [5.17, 11.02, 11.87], [3.62, 4.53, 12.24], [1.53, 0.9, 11.91], [6.75, 8.94, 5.76], [7.91, 8.25, 12.87], [7.57, 0.36, 2.29], [11.42, 8.53, 11.84], [0.47, 12.99, 8.64], [12.32, 3.53, 13.81], [5.34, 1.08, 5.06], [2.07, 9.39, 0.41], [8.97, 6.05, 6.31], [2.36, 13.32, 11.39], [6.93, 11.23, 7.44], [6.48, 12.01, 10.16], [5.8, 7.45, 12.12], [13.26, 9.23, 6.41], [11.84, 5.9, 6.04], [14.07, 1.36, 10.77], [7.47, 13.75, 11.4], [1.47, 11.8, 2.53], [9.14, 1.29, 11.28], [12.46, 3.76, 1.64], [4.28, 9.05, 12.95], [12.73, 9.94, 9.73], [10.01, 13.32, 0.15], [2.79, 14.26, 3.44], [5.83, 6.66, 8.43], [1.0, 3.45, 14.48], [10.8, 6.49, 0.05], [0.65, 9.78, 3.44], [4.99, 2.52, 3.25], [5.52, 5.41, 5.44], [12.26, 1.65, 12.34], [8.08, 14.15, 13.67]], "Te": [[14.27, 3.39, 9.28], [12.77, 9.9, 4.04], [0.34, 3.53, 2.3], [10.35, 10.99, 0.61], [3.91, 4.77, 3.62], [8.48, 7.35, 0.6], [7.47, 10.77, 13.2], [4.57, 9.56, 0.81], [12.19, 14.0, 13.55], [7.15, 2.83, 2.05], [11.33, 2.61, 3.63]]}}, "density": {"method": "The volume that VASP's r²SCAN+rVV10 gave after the learned potential's quench.", "known_error": "It was about 4% under the measured density in 32 chalcogenide glasses and films.", "g_per_cm3": 3.46}, "thermal_conductivity": {"method": "Calculated by the harmonic theory of Allen and Feldman, in r²SCAN+rVV10 without spin, by our plane-wave PAW DFT code. That relaxed the cell's atoms again at its volume, to 0.003 eV/Å, and found its force constants by perturbation theory, at 300 eV and Γ. They were interpolated to 4×4×4 wavevectors, with the long-ranged forces of the Born charges. A mode's diffusivity sums its couplings to the others by the heat flux, and we gave that sum's delta function a Gaussian's standard deviation of 0.52 meV, which is four spacings of the lower half of the modes. The modes have Bose–Einstein statistics, and the structure is frozen at every temperature. Anharmonicity, the long free paths of sound waves, any electrons' heat and a film's interfaces are left out.", "known_error": "It usually reads low, and it failed its check on changes. For about 35 chalcogenide glasses and films at room temperature, it gave a median of about 0.75 of the measured value, and 0.6 to 1.15 for eight in ten. Most bulk selenides read about 0.7, as did Ge₂Sb₂Te₅, the best-measured film, while one laboratory's films and two Te-rich glasses mostly read high. It followed the changes among bulk Ge–Ga–Se glasses, but among like tellurides it did worse than assuming none. Other temperatures are unchecked, and many such glasses soften or crystallise below 600 K.", "at_300_k_w_per_m_k": 0.149, "along_x_y_and_z_at_300_k_w_per_m_k": [0.138, 0.16, 0.149], "by_temperature_w_per_m_k": {"100 K": 0.12, "150 K": 0.133, "200 K": 0.141, "250 K": 0.146, "300 K": 0.149, "400 K": 0.152, "500 K": 0.154, "600 K": 0.155}}, "dielectric_response": {"method": "Perturbation theory in r²SCAN+rVV10 by our DFT code, on one shifted k-point, with the ions' part from the harmonic modes at Γ. One soft mode can dominate that part in a cell.", "known_error": "These weren't checked against measurements, and defect levels in a quenched cell's gap can inflate them. In 99 chalcogenide cells the electronic constant was a median 6% above that of a method in VASP, and the static one 9%.", "electronic_dielectric_constant": 5.8, "static_dielectric_constant": 7.74, "mean_born_charges_e": {"Se": -1.26, "Si": 1.83, "Te": -0.77}}, "run_times": ["r²SCAN+rVV10 relaxation, perturbation theory with a field and Allen–Feldman sums in our DFT code (100 atoms): 1,146 s on 16 vCPUs (AMD EPYC)."]}